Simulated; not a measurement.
{"film": "amorphous In–Ga–Zn oxide (In:Ga:Zn = 1:4:1)", "defect": "one added H", "method": "Plane-wave PAW DFT in VASP 6.6.1, with the potentials In_d, Ga_d_GW, Zn, O and H, at 450 eV, in a periodic amorphous cell of about 72 metal atoms, made self-consistent at the one k-point (¼, ¼, ¼). Each run begins with a rough one in PBEsol, which in a charged cell gives a BRMIX warning, as it starts from neutral atoms. Every run is a single point at a structure that r²SCAN relaxed in our DFT code, in a cell that a learned potential had quenched. A defect's structure is a minimum from a search about one site. It needn't be the lowest there, nor its charge the stable one. The cell has one defect for about 100 O, and a uniform background cancels any charge. Its O are matched to the perfect film's by the least movement, which also names any vacant site, and a distance from the defect is from the nearest of that site and its H. r²SCAN and LAK are meta-GGAs, and HSE06 is a screened hybrid. A shift is a core electron's binding energy, as XPS sees it, less its element's mean in the perfect cell. An initial-state shift has no hole, and is that of the depth of r²SCAN's 1s level, for the metals too. A shift with the hole comes from the cost in total energy of taking an electron from one atom's O 1s, In 3d, Ga 2p or Zn 2p shell and out of the cell, while the valence electrons relax, without spin, and the atoms and the other core electrons are held. That cost less the 1s level's depth is set against its mean over eight O, or two atoms of that metal, drawn at random from the perfect cell, and the difference is added to the initial-state shift. A defect's cell is aligned with the perfect one on the levels of the half of the atoms that lie furthest from the defect. The atoms described are any hydroxyl's O, the nearest metal to any H on metal and, where electrons are trapped, the nearby metal or pair of metals whose spheres gain most s electrons in r²SCAN. Beside an H, those must also match the metals that hold the electrons in our DFT code. If that leaves no O or no metal, the most changed one is added, which is that within 4 Å whose 1s level the defect moves most, up or down. In, Ga and Zn count as bonded to O within 2.65, 2.35 and 2.5 Å, and to H within 2.45, 2.2 and 2.25, and H to O within 1.3.", "film's_making": "The film is modelled by 8 cubic, periodic and stoichiometric cells of 174 atoms, with no surface and no hydrogen of their own. A learned potential cooled each from a melt, at 10 K/ps from 1,900 to 700 K, at no pressure. r²SCAN relaxed the cells to zero pressure, though a cube keeps a shear stress of about 1 GPa, and aged them: it put a vacancy (neutral, and +2) or a proton at each O, or a hydride beside each metal atom, relaxed, undid that and relaxed again, and kept any form that was over 0.04 eV lower with no O–O or metal–metal bond. A wider search can still find lower ones. A sputtered or ALD film isn't made so, and its structure may differ.", "known_errors": "An initial-state shift can have the wrong sign beside a defect: in our first 450 or so defects, r²SCAN's hole added 0.4 to 1.0 eV at a hydroxyl, and took 0.3 to 1.0 eV from a metal with trapped electrons, 0.2 ± 0.1 from a hydride's metal and 0.1 ± 0.2 from an O beside a vacancy. Beside a charged defect that was alone, with no free carriers, the shifts would be roughly 0.2 eV higher for each positive charge and lower for each negative one, which can be 100% of them, and that isn't added. The few drawn atoms leave the zero of the shifts with a hole unsure by about 0.04 eV, or 8% of a shift of 0.5 eV. In five defects' cells, a cutoff of 600 eV or four k-points moved r²SCAN's shifts by at most 0.01 eV, or 2% of their mean size. Between gases, such shifts were within about 5% of those of PySCF with all electrons, though each metal had only two or three gases. No larger cell was tried, and no second code has repeated a film.", "lab_check": "Against hydroxyls' measured O 1s shifts in eight crystalline hydroxides and oxyhydroxides, r²SCAN's were 14% (0.16 eV) off on average, mostly too small, which passes our bar of 25%. LAK's and HSE06's were 12% off. In amorphous InGaZnO₄, ZnGa₂O₄ and ZnAl₂O₄, seven separations of O 1s from a metal's line, less the same in that metal's own oxide, were 92% (0.23 eV) off in r²SCAN, which misses that bar, though the sources themselves scatter by 0.1 to 0.3 eV. The shifts of metal–metal bonds in GaSe and InSe had the right sign and were 33% too small, but are too few for a test. No shift at a vacancy or a hydride was checked.", "series": "XPS shifts: added H atoms in amorphous In–Ga–Zn oxide (In:Ga:Zn = 1:4:1)", "cell": {"name": "cell 4, site 108", "atoms_with_no_defect": "In12 Ga48 Zn12 O102", "side_Å": 12.87, "film's_density_g/cm³": 5.53}, "charge": "+1", "hydrogen_is": "a hydroxyl", "atoms_within_4_Å_of_the_defect_or_described_below,_by_their_numbers_in_this_cell,_xyz_in_Å": "H 174: 0.00 0.00 0.00; O 109: 0.39 -0.18 0.88; O 102: 0.25 0.85 -1.66; O 110: -2.04 -1.02 0.14; Ga 34: 2.23 -0.59 0.59; Ga 49: -0.87 -1.26 1.87; Ga 18: 1.42 2.21 -0.96; O 164: -0.11 -1.95 -2.08; Zn 63: 1.19 -0.67 -2.53; O 80: 2.71 0.75 -0.62; O 104: 0.59 2.81 0.68; Ga 19: -1.41 1.08 -2.37; O 108: 2.02 -2.22 -0.42; O 157: -2.49 1.69 -1.03; Ga 12: 0.77 2.10 2.38; Ga 16: -3.29 0.28 -0.03; O 121: -0.88 -3.01 1.36; O 155: 2.20 0.84 2.50; O 81: -0.83 1.56 3.08; Ga 21: 0.69 -3.38 -1.15; Ga 57: -2.19 -2.91 -0.17; O 152: 0.55 -1.61 3.24; O 88: -2.22 -0.69 2.96; O 154: -2.42 -0.31 -3.03", "atoms": [{"line": "O 1s of atom 109", "is": "a hydroxyl's O", "neighbours_(and_how_many_O_each_metal_has)": "Ga at 1.91 Å (4 O), Ga at 1.93 Å (5 O); H at 0.983 Å", "from_the_defect_Å": 0.98, "in_the_perfect_film": "Ga at 1.86 Å (4 O), Ga at 1.88 Å (4 O), Ga at 1.89 Å (5 O)", "moved_from_there_Å": 0.12, "initial-state_shift_in_r²SCAN_eV": 1.12, "of_which_the_change_from_the_perfect_film_eV": 0.74, "shift_with_the_hole_eV": {"r²SCAN": 1.81, "LAK": 1.95, "HSE06": 1.86}}, {"line": "Ga 2p of atom 12", "is": "the most changed metal within 4 Å", "neighbours": "O at 1.82, 1.86, 1.91 and 1.94 Å; nearest metal Ga at 3.03 Å", "from_the_defect_Å": 3.27, "in_the_perfect_film": "O at 1.81, 1.84, 1.87 and 1.88 Å; nearest metal Ga at 2.99 Å", "moved_from_there_Å": 0.78, "initial-state_shift_in_r²SCAN_eV": 0.68, "of_which_the_change_from_the_perfect_film_eV": 0.2, "shift_with_the_hole_eV": {"r²SCAN": 0.63, "LAK": 0.67, "HSE06": 0.65}}], "other_atoms_within_4_Å": {"columns": "the atom (and its neighbours), its distance from the defect in Å, its initial-state shift in r²SCAN, and the change in that from the perfect film, in eV", "rows": ["O 102 (Ga2Zn, was InGa2Zn) 1.88 0.33 0.04", "O 110 (Ga3) 2.29 -0.28 0.07", "Ga 34 (4 O) 2.38 0.58 0.18", "Ga 49 (5 O) 2.42 -0.22 0.06", "Ga 18 (5 O) 2.79 0.21 0.05", "O 164 (Ga2Zn) 2.85 -0.37 -0.05", "Zn 63 (4 O) 2.87 0.12 0.04", "O 80 (Ga3) 2.88 0.79 0.01", "O 104 (Ga3) 2.95 0.79 -0.09", "Ga 19 (4 O) 2.97 0.21 -0.01", "O 108 (Ga3) 3.02 -0.03 -0.10", "O 157 (Ga3) 3.18 0.56 -0.12", "Ga 16 (4 O) 3.30 0.08 -0.02", "O 121 (Ga3) 3.42 -0.61 -0.08", "O 155 (Ga3) 3.43 1.01 0.44", "O 81 (InGa2) 3.55 0.14 -0.08", "Ga 21 (5 O) 3.64 -0.17 -0.03", "Ga 57 (5 O) 3.64 -0.50 -0.07", "O 152 (Ga3) 3.66 0.21 0.16", "O 88 (InGa2) 3.76 -0.44 0.03", "O 154 (Ga3) 3.89 0.53 -0.05"]}, "initial-state_shifts_in_r²SCAN_of_the_cell's_101_O_other_than_a_hydroxyl's": {"mean_change_from_the_perfect_film_of_the_13_within_4_Å_eV": 0.01, "greatest_eV": {"here": 1.01, "at_the_same_sites_in_the_perfect_film": 0.89}, "number_over_+0.8_eV": {"here": 3, "at_the_same_sites_in_the_perfect_film": 3}}, "rough_addition_to_the_shifts_beside_the_defect_if_it_were_alone,_with_no_background_or_free_carriers,_as_a_point_charge_in_the_film's_calculated_static_permittivity_eV": 0.22, "mean_seconds_for_one_hole_on_16_vCPUs,_with_the_last_two_starting_from_r²SCAN's_orbitals": {"the start in PBEsol": 222, "r²SCAN": 327, "LAK": 310, "HSE06": 2420}, "run_times": ["r²SCAN ground state, with core levels and field gradients, in VASP, 2 runs (174 to 175 atoms): 909 to 978 s each on 16 vCPUs (AMD EPYC, Intel Xeon).", "single points with a core hole in r²SCAN, then LAK, then HSE06, in VASP, 2 runs (175 atoms): 2,977 to 3,584 s each on 16 vCPUs (AMD EPYC, Intel Xeon).", "LAK ground state, with core levels and field gradients, in VASP (175 atoms): 913 s on 16 vCPUs (Intel Xeon).", "HSE06 ground state, with core levels and field gradients, in VASP (175 atoms): 2,863 s on 16 vCPUs (AMD EPYC)."]}